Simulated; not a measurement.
{"series": "Sc on Ga's site in different crystals, at a charge of 0, as a scatterer of heat", "what_changes": "the host, in order of its own conductivity", "about": "These values are gathered from the members' own records, and the series may have further members that aren't given here. A pair of members is compared in the methods that have both. The methods disagree on it if two put it in opposite orders, each by more than any stated margin, and it's otherwise too close to tell if one is within that margin. Signs are counted likewise. A percentage is null where the mean size is within the margin. Agreement between methods doesn't show that they're right.", "quantities": [{"quantity": "the thermal resistivity that 1e20 defects per cm³ add at 300 K, in m K/kW", "methods_and_checks": ["Each value is from VASP's force constants in that method, our T-matrix for one defect, and phono3py's Boltzmann equation, with our own sum over the three lowest branches. HSE06 and PBEsol take part of their force constants from r²SCAN, so the three aren't independent. Scattering by free carriers is left out, and for dopants that give them the measured added resistivity is typically four times r²SCAN's. For other impurities r²SCAN's is typically off by a factor of 1.6, either way. Both missed our pass mark of 1.5. Defects nearly always lower the conductivity, so the tally of signs says little here."], "members": [{"member": "β-Ga2O3", "note": "It's at 4i (0.3412, 0, 0.1853).", "r²SCAN": 1.57, "HSE06": 1.53, "PBEsol": 1.67}, {"member": "ordered InGaZnO4", "r²SCAN": 0.919, "HSE06": 0.83, "PBEsol": 0.918}, {"member": "GaAs", "r²SCAN": 14.4, "HSE06": 13.7, "PBEsol": 18.9}, {"member": "GaN", "r²SCAN": 1.65, "HSE06": 1.51, "PBEsol": 1.67}], "agreement": {"all methods": {"on_each_member's_sign": {"agree": 4, "disagree": 0}, "on_each_pair's_order": {"agree": 5, "disagree": 1}}, "HSE06 against r²SCAN": {"on_each_member's_sign": {"agree": 4, "disagree": 0}, "on_each_pair's_order": {"agree": 5, "disagree": 1}, "mean_difference": -0.242, "mean_absolute_difference_as_percent_of_the_mean_size": 5.2, "mean_absolute_difference_in_changes_between_members_as_percent_of_their_mean_size": 5.0}, "PBEsol against r²SCAN": {"on_each_member's_sign": {"agree": 4, "disagree": 0}, "on_each_pair's_order": {"agree": 5, "disagree": 0, "too_close_to_tell": 1}, "mean_difference": 1.15, "mean_absolute_difference_as_percent_of_the_mean_size": 24.9, "mean_absolute_difference_in_changes_between_members_as_percent_of_their_mean_size": 33.5}}}, {"quantity": "the fall in the conductivity, as a mean over directions, at 300 K with 1e20 defects per cm³, in per cent", "methods_and_checks": ["Each value is from VASP's force constants in that method, our T-matrix for one defect, and phono3py's Boltzmann equation, with our own sum over the three lowest branches. HSE06 and PBEsol take part of their force constants from r²SCAN, so the three aren't independent. Scattering by free carriers is left out, and for dopants that give them the measured added resistivity is typically four times r²SCAN's. For other impurities r²SCAN's is typically off by a factor of 1.6, either way. Both missed our pass mark of 1.5. Defects nearly always lower the conductivity, so the tally of signs says little here."], "members": [{"member": "β-Ga2O3", "note": "It's at 4i (0.3412, 0, 0.1853).", "r²SCAN": 2.9, "HSE06": 2.5, "PBEsol": 2.8}, {"member": "ordered InGaZnO4", "r²SCAN": 2.2, "HSE06": 2.1, "PBEsol": 2.1}, {"member": "GaAs", "r²SCAN": 38.4, "HSE06": 39.2, "PBEsol": 41.2}, {"member": "GaN", "r²SCAN": 28.1, "HSE06": 26.2, "PBEsol": 26.9}], "agreement": {"margin": 1.0, "all methods": {"on_each_member's_sign": {"agree": 4, "disagree": 0}, "on_each_pair's_order": {"agree": 5, "disagree": 0, "too_close_to_tell": 1}}, "HSE06 against r²SCAN": {"on_each_member's_sign": {"agree": 4, "disagree": 0}, "on_each_pair's_order": {"agree": 5, "disagree": 0, "too_close_to_tell": 1}, "mean_difference": -0.4, "mean_absolute_difference_as_percent_of_the_mean_size": 4.5, "mean_absolute_difference_in_changes_between_members_as_percent_of_their_mean_size": 6.3}, "PBEsol against r²SCAN": {"on_each_member's_sign": {"agree": 4, "disagree": 0}, "on_each_pair's_order": {"agree": 5, "disagree": 0, "too_close_to_tell": 1}, "mean_difference": 0.35, "mean_absolute_difference_as_percent_of_the_mean_size": 5.9, "mean_absolute_difference_in_changes_between_members_as_percent_of_their_mean_size": 9.0}}}, {"quantity": "the guest's mean stiffness against being moved alone, as a change in per cent from that of the atom that it replaces", "methods_and_checks": ["Each value is from VASP's force constants in that method, our T-matrix for one defect, and phono3py's Boltzmann equation, with our own sum over the three lowest branches. HSE06 and PBEsol take part of their force constants from r²SCAN, so the three aren't independent. Scattering by free carriers is left out, and for dopants that give them the measured added resistivity is typically four times r²SCAN's. For other impurities r²SCAN's is typically off by a factor of 1.6, either way. Both missed our pass mark of 1.5."], "members": [{"member": "β-Ga2O3", "note": "It's at 4i (0.3412, 0, 0.1853).", "r²SCAN": 7.0, "HSE06": 11.0, "PBEsol": 9.0}, {"member": "ordered InGaZnO4", "r²SCAN": 4.0, "HSE06": 8.0, "PBEsol": 7.0}, {"member": "GaAs", "r²SCAN": 7.0, "HSE06": 3.0, "PBEsol": 3.0}, {"member": "GaN", "r²SCAN": 6.0, "HSE06": 8.0, "PBEsol": 8.0}], "agreement": {"margin": 2.0, "all methods": {"on_each_member's_sign": {"agree": 4, "disagree": 0}, "on_each_pair's_order": {"agree": 0, "disagree": 1, "too_close_to_tell": 5}}, "HSE06 against r²SCAN": {"on_each_member's_sign": {"agree": 4, "disagree": 0}, "on_each_pair's_order": {"agree": 1, "disagree": 1, "too_close_to_tell": 4}, "mean_difference": 1.5, "mean_absolute_difference_as_percent_of_the_mean_size": 58.3, "mean_absolute_difference_in_changes_between_members_as_percent_of_their_mean_size": null}, "PBEsol against r²SCAN": {"on_each_member's_sign": {"agree": 4, "disagree": 0}, "on_each_pair's_order": {"agree": 0, "disagree": 1, "too_close_to_tell": 5}, "mean_difference": 0.75, "mean_absolute_difference_as_percent_of_the_mean_size": 45.8, "mean_absolute_difference_in_changes_between_members_as_percent_of_their_mean_size": null}}}]}